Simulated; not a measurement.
{"reaction": "SiBr(OMe)3 → Si(OMe)3 + Br", "what": "Loss of Br from bromotrimethoxysilane as a radical, in the gas", "ligands": {"OMe": "methoxo"}, "about": "Each species is calculated as one uncharged molecule in vacuum, in its lowest form found, whatever its form in a real solid, liquid or vapour. Molecules are chosen to fill series, and some have never been made.", "series": ["Loss of Br from MBr(OMe)3 as a radical, in the gas", "Loss of X from Si(OMe)3X as a radical, in the gas", "Loss of Br from SiBrZ3 as a radical, in the gas"], "method": {"program": "The DFT code, in Gaussian basis sets, with all electrons and scalar relativity (X2C).", "structures": "Shapes, conformers and spins were searched with the learned potential OrbMol-v2. The lowest few of each spin were then relaxed in PBE0-D3(BJ), which also gave the harmonic vibrations. That used x2c-TZVPPall on C and H, and the energies' basis on other atoms.", "energies": "Single points on those structures, each with a search for lower electronic states, in x2c-TZVPPall (quadruple zeta from K on) with added diffuse functions, and with no counterpoise correction. Open shells are unrestricted, and so is a singlet where that lowers it. Each species has the spin that is lowest in ωB97M-V, which is the main method. ωB97M(2) is a double hybrid.", "CCSD(T)": "On restricted Hartree–Fock orbitals, in x2c-TZVPPall, plus MP2's change on going to x2c-QZVPPall with added diffuse functions. Hf to Hg instead have cc-pwCVTZ-PP and cc-pwCVQZ-PP, with core potentials. The valence is correlated, with any shells just under it, and the rest is frozen. It isn't extrapolated to a complete basis.", "thermal_terms": "An ideal gas at 1 bar, of rigid rotors with PBE0-D3(BJ)'s unscaled harmonic vibrations. The entropy of modes under about 100 cm⁻¹ is damped by Grimme's formula. Only one conformer counts, so entropies and free energies of floppy molecules are rough. All the methods share these terms, and the spin–orbit shift.", "charges_and_bond_orders": "Intrinsic charges and spin populations come from the DFT code's own form of intrinsic atomic orbitals, and bond orders are Wiberg–Mayer indices in similar orbitals.", "spin_orbit_coupling": "Only degenerate radicals' first-order lowering is counted, from their PBE0 orbitals, or for a free atom from the DFT code's built-in PBE atom."}, "check_against_measurements": "On 36 measured main-group bond enthalpies (nearly all to H, halogens or alkyls, and none of them to Ga or In), ωB97M-V is off by a mean of 10 kJ/mol (3.1%), and passes the marks that were set beforehand. Its changes between like molecules are 18% off, and 40 of the 40 clear ones have the right sign. The other methods' mean errors are PBE0-D3(BJ) 4.7% on 39, r²SCAN-D4 5.4% on 39, ωB97M(2) 3.3%, CCSD(T) 3.3% on 38. Cases that the two ωB97M functionals were probably fitted to don't count for those.", "check_of_the_search": "Of 139 random reactions that were searched again, with 2.5 times the effort and other random starts, 0 of 263 species and 2 of 32 saddles came out over 4 kJ/mol lower. The largest fall in a barrier was 41 kJ/mol (13%). The reaction enthalpies moved by a mean of 0.1 kJ/mol (0.04%). That leaves out 1 whose repeat hadn't ended.", "products_less_reactants": {"enthalpy_at_298_K_kJ_per_mol": {"ωB97M-V": 430.8, "PBE0-D3(BJ)": 420.6, "r²SCAN-D4": 418.1, "ωB97M(2)": 433.3, "CCSD(T)": 432.0}, "agreement": "The 5 values agree on its sign. They span 15 kJ/mol, or 4% of ωB97M-V's.", "its_parts_kJ_per_mol": {"ωB97M-V electronic energy": 450.4, "spin–orbit shift": -15.4, "PBE0-D3(BJ) zero-point energy": -7.2, "heating to 298 K": 2.9}, "PBE0-D3(BJ)_entropy_at_298_K_J_per_mol_K": 148, "ωB97M-V_Gibbs_energy_at_1_bar_kJ_per_mol": {"298 K": 387, "500 K": 357, "700 K": 328}, "D3(BJ)_dispersion's_part_of_PBE0's_value_kJ_per_mol": 10.9}, "the_broken_bond_in_PBE0-D3(BJ)": {"ligand": "Br", "distances_Å": {"Si–Br": 2.23}, "bond_order": 0.84, "relaxed_force_constant_N_per_m": 208, "ligand's_intrinsic_charge_e": -0.33, "ligand's_Bader_charge_e": -0.73, "electronic_energy_to_part_the_unrelaxed_fragments_kJ_per_mol": 443, "their_relaxation_afterwards_kJ_per_mol": {"the rest": -4, "the ligand": 0}}, "ceilings_on_the_rate": {"method": "A rough ceiling, as no path was searched: the equilibrium constant, times the rate at which the two products would rejoin if every collision of hard spheres 5 Å across did so, and at most kT/h. A barrier to rejoining, a change of spin or the need to line up makes the real rate lower, perhaps by powers of ten. It's the forward rate alone, in the high-pressure limit, so a small molecule at a reactor's pressure can be far slower, and a surface far faster. The rates aren't checked against measurements, and an error of 10 kJ/mol changes one 8-fold at 300 °C. The methods share their entropies, whose error can be tenfold too, and isn't in the spread.", "200 °C": {"log10_of_the_rate_per_s": {"ωB97M-V": -30.1, "PBE0-D3(BJ)": -29.0, "r²SCAN-D4": -28.7, "ωB97M(2)": -30.4, "CCSD(T)": -30.2}, "spread_across_methods_in_powers_of_ten": 1.7, "in_ωB97M-V": {"set_by": "the products' parting", "ΔH_kJ_per_mol": 431, "log10_of_the_prefactor_of_exp(−ΔH/RT)_per_s": 17.4}}, "300 °C": {"log10_of_the_rate_per_s": {"ωB97M-V": -21.9, "PBE0-D3(BJ)": -20.9, "r²SCAN-D4": -20.7, "ωB97M(2)": -22.1, "CCSD(T)": -22.0}, "spread_across_methods_in_powers_of_ten": 1.4, "in_ωB97M-V": {"set_by": "the products' parting", "ΔH_kJ_per_mol": 431, "log10_of_the_prefactor_of_exp(−ΔH/RT)_per_s": 17.4}}, "400 °C": {"log10_of_the_rate_per_s": {"ωB97M-V": -16.1, "PBE0-D3(BJ)": -15.3, "r²SCAN-D4": -15.1, "ωB97M(2)": -16.3, "CCSD(T)": -16.2}, "spread_across_methods_in_powers_of_ten": 1.2, "in_ωB97M-V": {"set_by": "the products' parting", "ΔH_kJ_per_mol": 430, "log10_of_the_prefactor_of_exp(−ΔH/RT)_per_s": 17.3}}}, "species": [{"species": "SiBr(OMe)3", "name": "bromotrimethoxysilane", "formula": "C3H9BrO3Si", "spin": "singlet", "starts_relaxed": {"by the learned potential": 32, "by DFT, until clearly higher": 1}, "in_PBE0-D3(BJ)": {"bonds_to_the_centre": [{"ligand": "Br", "count": 1, "distances_Å": {"Si–Br": 2.23}, "bond_order": 0.84, "relaxed_force_constant_N_per_m": 208, "ligand's_intrinsic_charge_e": -0.33}, {"ligand": "OMe", "count": 3, "distances_Å": {"Si–O": 1.613}, "bond_order": 0.79, "relaxed_force_constant_N_per_m": 516, "ligand's_intrinsic_charge_e": -0.43}], "angles_degrees": {"Br–Si–O": [109], "O–Si–O": [110]}, "centre's_charge_e": {"intrinsic": 1.63, "Bader": 3.16}, "dipole_moment_D": 0.2, "highest_filled_level_eV": -8.3, "orbital_gap_eV": 8.09, "zero_point_energy_kJ_per_mol": 342.8, "entropy_at_298_K_J_per_mol_K": 454, "strongest_harmonic_infrared_bands_[cm⁻¹,km/mol]": [[720, 184], [868, 143], [1157, 628], [1220, 350], [3036, 149]], "atoms_Å": "Si 0.000 0.000 0.000; Br -0.978 -1.539 -1.283; C 1.174 -1.801 1.619; O 0.364 -0.660 1.426; H 0.769 -2.663 1.083; H 2.195 -1.616 1.277; H 1.190 -2.023 2.685; C -2.319 1.140 0.751; O -1.018 1.234 0.208; H -2.768 2.132 0.715; H -2.284 0.802 1.789; H -2.937 0.449 0.171; C 1.411 1.081 -2.020; O 1.345 0.513 -0.728; H 2.459 1.280 -2.244; H 1.012 0.393 -2.771; H 0.853 2.019 -2.063"}}, {"species": "Si(OMe)3", "name": "trimethoxosilicon", "formula": "C3H9O3Si", "spin": "doublet", "⟨S²⟩_in_ωB97M-V": 0.751, "starts_relaxed": {"by the learned potential": 32, "by DFT, until clearly higher": 2}, "in_PBE0-D3(BJ)": {"bonds_to_the_centre": [{"ligand": "OMe", "count": 3, "distances_Å": {"Si–O": 1.635}, "bond_order": 0.82, "relaxed_force_constant_N_per_m": 456, "ligand's_intrinsic_charge_e": -0.45}], "angles_degrees": {"O–Si–O": [108]}, "centre's_charge_e": {"intrinsic": 1.34, "Bader": 2.45}, "centre's_intrinsic_spin_population": 0.73, "dipole_moment_D": 0.55, "highest_filled_level_eV": -5.62, "orbital_gap_eV": 3.81, "zero_point_energy_kJ_per_mol": 335.6, "entropy_at_298_K_J_per_mol_K": 427, "strongest_harmonic_infrared_bands_[cm⁻¹,km/mol]": [[823, 181], [1141, 726], [1209, 246], [3029, 204], [3098, 80]], "atoms_Å": "Si 0.000 0.000 0.000; C 1.445 -1.307 1.879; O 1.193 -0.985 0.527; H 1.682 -0.411 2.458; H 2.299 -1.983 1.908; H 0.588 -1.808 2.337; C 0.248 -0.805 -2.572; O 0.193 0.224 -1.608; H 0.373 -0.341 -3.551; H 1.093 -1.473 -2.386; H -0.674 -1.394 -2.581; C -0.594 2.602 0.453; O 0.165 1.447 0.743; H -0.453 2.915 -0.584; H -1.661 2.433 0.629; H -0.255 3.400 1.113"}}, {"species": "Br", "name": "bromine atom", "formula": "Br", "smiles": "[Br]", "spin": "doublet", "⟨S²⟩_in_ωB97M-V": 0.752}], "run_times": ["search over shapes, conformers and spins, with the learned potential OrbMol-v2, 2 runs (16 to 17 atoms): 38 to 64 s each on 4 vCPUs (AMD EPYC).", "PBE0-D3(BJ) relaxations and vibrations, in the DFT code, 2 runs (16 to 17 atoms): 60 to 141 s each on 8 vCPUs (AMD EPYC).", "single points in four functionals, with PBE0's charges and bond orders, in the DFT code, 2 runs (16 to 17 atoms): 38 to 85 s each on 8 vCPUs (AMD EPYC).", "PBE0-D3(BJ) relaxations and vibrations, in the DFT code (1 atoms): 7 s on 4 vCPUs (Intel Xeon).", "single points in four functionals, with PBE0's charges and bond orders, in the DFT code (1 atoms): 12 s on 4 vCPUs (Intel Xeon).", "CCSD(T) in a triple-zeta basis, and MP2 in a quadruple-zeta one, in the DFT code, 2 runs (16 to 17 atoms): 350 to 532 s each on 16 vCPUs (AMD EPYC).", "CCSD(T) in a triple-zeta basis, and MP2 in a quadruple-zeta one, in the DFT code (1 atoms): 4 s on 4 vCPUs (AMD EPYC).", "PBE0-D3(BJ) single points of the two unrelaxed fragments, in the DFT code (16 atoms): 6 s on 4 vCPUs (AMD EPYC)."]}